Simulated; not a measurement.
{"series": "TaH(Cp)* → Ta(Cp)* + H* (Cp is cyclopentadienyl, C5H5), on the clean faces of conductors", "what_changes": "the face", "about": "These values are gathered from the members' own records, and the series may have further members that aren't given here. A pair of members is compared in the methods that have both. The methods disagree on it if two put it in opposite orders, each by more than any stated margin, and it's otherwise too close to tell if one is within that margin. Signs are counted likewise. A percentage is null where the mean size is within the margin. Agreement between methods doesn't show that they're right.", "quantities": [{"quantity": "the reaction's energy, in eV", "methods_and_checks": ["Plane-wave PAW DFT. rev-vdW-DF2 made the structures and vibrations, from starts that learned potentials proposed, and r²SCAN+rVV10, optB88-vdW and RPBE are single points on those structures. optB88-vdW is close kin to rev-vdW-DF2, so their agreement shows little, and RPBE has no dispersion, so it binds large fragments too weakly. A star marks what is adsorbed. Each fragment is alone in its cell on a clean face, where a film that grows is crowded and rough. Energies are electronic, with no zero-point energy unless they say so. Against 9 binding energies of H, O and small molecules on Ru, Rh and Ir, derived from measurements, the mean absolute error was 0.33 eV (29% of the mean size) in rev-vdW-DF2, 0.49 (43%) in r²SCAN+rVV10, 0.33 (29%) in optB88-vdW and 0.29 (25%) in RPBE. In rev-vdW-DF2, all of them were too strong. RPBE's error is mostly that of NH₃ and two alkanes, which it binds too weakly or not at all. In rev-vdW-DF2, 7 differences between them of over 0.2 eV (0.61 on average) were 25% off, and 100% had the right sign. So rev-vdW-DF2 missed our pass mark (0.2 eV and 25%, with differences under 50% off and 85% right in sign). Trends between faces are barely tested. No measured case had a halogen, a precursor or a large ligand, or was on Mo or a compound. In all 26 whole reactions that were checked against tabulated enthalpies (of metal halides, carbonyls and RuO₄), all four methods put the way from the gaseous precursor to the film too far uphill, by a mean 1.6 to 1.9 eV a molecule (47% to 57% of the mean size). Their spread doesn't show this error, and how it's shared among the steps is unknown."], "members": [{"member": "TaSi₂(10-12)", "rev-vdW-DF2": 0.08, "r²SCAN+rVV10": 0.04, "optB88-vdW": 0.12, "RPBE": 0.05}, {"member": "ε-TaN(10-11)", "rev-vdW-DF2": -0.08, "r²SCAN+rVV10": -0.06, "optB88-vdW": -0.04, "RPBE": 0.07}], "agreement": {"margin": 0.05, "all methods but RPBE": {"on_each_member's_sign": {"agree": 0, "disagree": 0, "too_close_to_tell": 2}, "on_each_pair's_order": {"agree": 1, "disagree": 0}}, "all methods": {"on_each_member's_sign": {"agree": 0, "disagree": 1, "too_close_to_tell": 1}, "on_each_pair's_order": {"agree": 0, "disagree": 0, "too_close_to_tell": 1}}, "r²SCAN+rVV10 against rev-vdW-DF2": {"on_each_member's_sign": {"agree": 1, "disagree": 0, "too_close_to_tell": 1}, "on_each_pair's_order": {"agree": 1, "disagree": 0}, "mean_difference": -0.01, "mean_absolute_difference_as_percent_of_the_mean_size": 37.5, "mean_absolute_difference_in_changes_between_members_as_percent_of_their_mean_size": 37.5}, "optB88-vdW against rev-vdW-DF2": {"on_each_member's_sign": {"agree": 1, "disagree": 0, "too_close_to_tell": 1}, "on_each_pair's_order": {"agree": 1, "disagree": 0}, "mean_difference": 0.04, "mean_absolute_difference_as_percent_of_the_mean_size": 50.0, "mean_absolute_difference_in_changes_between_members_as_percent_of_their_mean_size": 0.0}, "RPBE against rev-vdW-DF2": {"on_each_member's_sign": {"agree": 0, "disagree": 1, "too_close_to_tell": 1}, "on_each_pair's_order": {"agree": 0, "disagree": 0, "too_close_to_tell": 1}, "mean_difference": 0.06, "mean_absolute_difference_as_percent_of_the_mean_size": 112.5, "mean_absolute_difference_in_changes_between_members_as_percent_of_their_mean_size": 112.5}}}, {"quantity": "the barrier, as the rise from the reactants to the highest of them, the top and the products, in eV", "methods_and_checks": ["Plane-wave PAW DFT. rev-vdW-DF2 made the structures and vibrations, from starts that learned potentials proposed, and r²SCAN+rVV10, optB88-vdW and RPBE are single points on those structures. optB88-vdW is close kin to rev-vdW-DF2, so their agreement shows little, and RPBE has no dispersion, so it binds large fragments too weakly. A star marks what is adsorbed. Each fragment is alone in its cell on a clean face, where a film that grows is crowded and rough. Energies are electronic, with no zero-point energy unless they say so. Against 15 barriers of small molecules on Ru, Rh, Ir and NiAl, derived from measurements (three are those of functionals that match molecular beams, one of them RPBE), the mean absolute error was 0.41 eV (46% of the mean size) in rev-vdW-DF2, 0.50 (55%) in r²SCAN+rVV10, 0.35 (39%) in optB88-vdW and 0.16 (18%) in RPBE. On average rev-vdW-DF2 put the 7 from the gas 0.56 eV (77%) too low, the 5 splittings on the surface 0.29 eV (31%) too low and the 3 recombinations 0.28 eV (22%) too high. In rev-vdW-DF2, 29 differences between them of over 0.2 eV (0.87 on average) were 58% off, and 86% had the right sign. So rev-vdW-DF2 missed our pass mark (0.2 eV and 25%, with differences under 50% off and 85% right in sign). RPBE met it. Trends between faces are barely tested. No measured case had a halogen, a precursor or a large ligand, or was on Mo or a silicide. In all 26 whole reactions that were checked against tabulated enthalpies (of metal halides, carbonyls and RuO₄), all four methods put the way from the gaseous precursor to the film too far uphill, by a mean 1.6 to 1.9 eV a molecule (47% to 57% of the mean size). Their spread doesn't show this error, and how it's shared among the steps is unknown."], "members": [{"member": "TaSi₂(10-12)", "rev-vdW-DF2": 0.58, "r²SCAN+rVV10": 0.64, "optB88-vdW": 0.61, "RPBE": 0.55}, {"member": "ε-TaN(10-11)", "rev-vdW-DF2": 0.56, "r²SCAN+rVV10": 0.6, "optB88-vdW": 0.57, "RPBE": 0.56}], "agreement": {"margin": 0.05, "all methods but RPBE": {"on_each_member's_sign": {"agree": 2, "disagree": 0}, "on_each_pair's_order": {"agree": 0, "disagree": 0, "too_close_to_tell": 1}}, "all methods": {"on_each_member's_sign": {"agree": 2, "disagree": 0}, "on_each_pair's_order": {"agree": 0, "disagree": 0, "too_close_to_tell": 1}}, "r²SCAN+rVV10 against rev-vdW-DF2": {"on_each_member's_sign": {"agree": 2, "disagree": 0}, "on_each_pair's_order": {"agree": 0, "disagree": 0, "too_close_to_tell": 1}, "mean_difference": 0.05, "mean_absolute_difference_as_percent_of_the_mean_size": 8.8, "mean_absolute_difference_in_changes_between_members_as_percent_of_their_mean_size": null}, "optB88-vdW against rev-vdW-DF2": {"on_each_member's_sign": {"agree": 2, "disagree": 0}, "on_each_pair's_order": {"agree": 0, "disagree": 0, "too_close_to_tell": 1}, "mean_difference": 0.02, "mean_absolute_difference_as_percent_of_the_mean_size": 3.5, "mean_absolute_difference_in_changes_between_members_as_percent_of_their_mean_size": null}, "RPBE against rev-vdW-DF2": {"on_each_member's_sign": {"agree": 2, "disagree": 0}, "on_each_pair's_order": {"agree": 0, "disagree": 0, "too_close_to_tell": 1}, "mean_difference": -0.015, "mean_absolute_difference_as_percent_of_the_mean_size": 2.6, "mean_absolute_difference_in_changes_between_members_as_percent_of_their_mean_size": null}}}]}